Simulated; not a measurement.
{"formula": "Ca2Pt2InGa3", "space_group": "Cm", "property": "optical response and colour of a metal", "method": {"name": "r²SCAN", "program": "dft", "known_error": "In our tests on 21 metals, its reflectance near 633 nm missed the measured one by 4 percentage points in the median, but by 19 to 28 in copper, TiN and AuAl₂, and in an earlier test by 38 in VN."}, "notes": ["The spectrum is that of independent particles, without local fields or spin–orbit coupling. The free electrons' damping isn't calculated, but taken as 0.1 eV. The transitions between bands are smeared by 0.1 eV, and their lifetimes, which would smooth peaks and dips, are left out.", "A reflectance is a flat surface's at normal incidence, and the colour is that of its mirror reflection in daylight. They and ε are means over polarisations. The film is free-standing and has that mean ε, and the sunlight is AM1.5G. The sphere is far smaller than the wavelength, and a value for a range is a mean over photon energy.", "The lowest plasmon is taken as the first energy at which ε₁ rises through zero with an ε₂ under 2, or under 5 if that zero is sharp. The strongest peak of energy loss can lie far higher. Over 8 eV ε₁ often grazes zero, so the plasmon can be many eV wide, and another zero could have counted. Its energy hasn't been tested against measurement."], "values": {"unscreened_plasma_energy_of_free_electrons_eV": 4.92, "least_unscreened_plasma_energy_over_polarisations_eV": 4.07, "polarisation_of_plasmon_and_onset": "in the direction in which the crystal conducts best", "lowest_plasmon_eV": 13.1, "interband_onset_eV": null, "reflectance_percent": {"450 nm": 51, "550 nm": 51, "633 nm": 55, "650 nm": 56}, "permittivity_at_633_nm": {"ε1": -2.3, "ε2": 15}, "interband_ε2": {"0.5 eV": 44, "0.75 eV": 29, "1 eV": 28, "1.25 eV": 23, "1.5 eV": 20, "2 eV": 15, "3 eV": 11, "5 eV": 5.2}, "plasmonic_quality_−ε1/ε2_at_633_nm": 0.15, "colour_CIELAB": {"L*": 77, "a*": 3, "b*": 1, "C*": 3}, "sunlight_absorbed_by_an_opaque_piece_percent": 40, "daylight_through_a_10_nm_film_percent": 30, "width_of_hyperbolic_range_eV": 0.0, "absorption_of_a_small_sphere_in_water_um2_per_um3": {"400 to 700 nm": 19, "700 to 1350 nm": 6.0}, "mean_interband_ε2_from_800_to_2500_nm": 27}, "structure": {"cell": {"a": 10.321, "b": 4.299, "c": 7.201, "beta": 90.57}, "sites": [["Ca", "2a", 0, 0, 0], ["Ca", "2a", 0.1426, 0, 0.5259], ["Pt", "2a", 0.2785, 0, 0.0103], ["Pt", "2a", 0.8552, 0, 0.5345], ["In", "2a", 0.4355, 0, 0.3187], ["Ga", "2a", 0.4222, 0, 0.7164], ["Ga", "2a", 0.7132, 0, 0.8292], ["Ga", "2a", 0.7244, 0, 0.2157]], "relaxed_in": "r²SCAN", "starting_structure": "a calculated one from the Open Quantum Materials Database"}, "ground_state": {"method": "r²SCAN", "program": "dft", "energy_above_hull_meV_per_atom": 11, "magnetic_order": "none"}, "notes_on_the_results": {"notes": ["The free electrons' plasma energy is 4.92 eV (5.5 along b, 5.1 along c and 4.1 along a). The plasmon is given for light polarised in the direction in which the crystal conducts best. That polarisation's ε₁ first rises through zero at 2.54 eV, but with an ε₂ of 11 that is too damped to count as a plasmon. The lowest zero that is sharp, or has little loss, is the plasmon at 13.10 eV.", "For light polarised in the direction in which the crystal conducts best, the ε₂ of the transitions between bands is already over 1 at 0.3 eV, the lowest energy that is looked at, so no onset is given. A clear window, in which it stays under 1 just above the plasmon, is looked for only where the plasmon lies under 5 eV.", "At 633 nm, by axis, ε is −7.0 + 11i along b, −3.2 + 16i along c and 3.2 + 19i along a. Depending on the polarisation, the reflectance runs from 50 to 60%, a contrast of 10 points.", "The absorption of a small sphere of it in water has no strong, clear peak between 0.5 and 5 eV, but rises to 91 μm² per μm³ by 5 eV. The sphere's plasmon needs ε₁ near −3.5 and a small ε₂.", "From 1.41 eV to 2.40 eV, ε₁ is negative for one polarisation and positive for another, and that is the widest of several such stretches. But to count as hyperbolic it has to be larger in size than ε₂ in both, and no such range is 0.05 eV wide. Within that stretch it comes nearest at 1.76 eV, where ε is −12 + 14i along b and 4.3 + 17i along a."]}, "run_times": {"this_property": ["r²SCAN single point with independent-particle optics (8 atoms, 360 k-points, 67 empty bands, k·p interpolation between the k-points): 68 min on 4 vCPUs (AMD EPYC)."]}}